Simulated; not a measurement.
{"material": "amorphous Ga₀.₈Sc₀.₂O₁.₅ on 4H-SiC", "family": "amorphous insulators on GaN and silicon carbide", "design": {"channel": "4H-SiC", "host": "Ga", "guest": "Sc", "share": 0.2, "nitrogen": 0}, "what": "one periodic stack of amorphous Ga₀.₈Sc₀.₂O₁.₅ and 4H-SiC(0001), with two interfaces", "formula": "Ga35Sc9C120H24O78Si120", "method": "Quenched from the melt with the learned potential PET-MAD, and partly relaxed in r²SCAN with the channel's inner planes held. The barriers use this stack's line-up, HSE06 edges for the channel, and dielectric-dependent PBE0 edges for the vibrating glass. The channel is two mirrored halves, whose backs are capped with hydrogen and face each other across a gap.", "check_against_measurements": {"summary": "Barriers for holes were compared with 18 photoemission values from three groups, mostly of simple oxides on GaN. A change of insulator within one group's values was 0.63 eV off, against 1.03 eV for predicting no change, but among the metal oxides alone it was hardly better than predicting no change. Barriers for electrons failed the same check (1.6 eV off, no better than no change), and oxynitrides, the interface's own dipole and the other properties are unchecked.", "properties": {"barrier for holes": {"bar": "missed, with an error in a change of 0.63 eV, where 0.5 was allowed and predicting no change gives 1.03", "least_change_taken_as_resolved": "0.65 eV"}}, "failed": {"barrier for electrons": "an error in a change of 1.63 eV, against a bar of 0.50 and 1.60 for predicting no change"}}, "known_limit": "Against 12 measured cases on GaN and SiC, ten of this method's conduction edges were within about 0.8 eV, as often high as low. MgO's was about 3 eV too low, and that of an oxide of Al and Ti 1.5 eV too high. So a change in the barrier for electrons between insulators was no better than predicting none.", "caveats": ["By our own rule, a cell is partly crystallised if its cations' strongest Bragg peak is over half a perfect crystal's. Glassy ones have 0.15 to 0.4 of it, and some lie between.", "The hybrid's gaps of these glasses can miss those of real films by about 2 eV either way. Silica's is 9.9 eV against a measured 8.9 (Afanas'ev and Stesmans, 2000), and MgO's barriers on GaN are 2.3 eV for holes and 0.1 for electrons, against a measured 1.2 and 2.8 (Supardan and colleagues, 2019)."], "quench_ps": 14.4, "partly_crystallised": false, "strongest_bragg_peak_of_the_cations": 0.362, "barriers_ev": {"electrons": -0.06, "holes": 2.07}, "r2scan_gap_at_one_k_point_ev": 2.77, "largest_force_left_ev_angstrom": 0.156, "structure_from_learned_potential": {"lattice_angstrom": [[9.228, 5.328, 0.0], [-9.228, 5.328, 0.0], [0.0, 0.0, 44.866]], "sites_fractional": [["Si", 0.9966, 0.5044, 0.6116], ["Si", 0.1674, 0.8386, 0.6101], ["Si", 0.999, 0.0069, 0.6113], ["Si", 0.1675, 0.3363, 0.612], ["Si", 0.3303, 0.6658, 0.6106], ["Si", 0.3341, 0.1714, 0.61], ["Si", 0.4993, 0.5023, 0.6111], ["Si", 0.6671, 0.8361, 0.6098], ["Si", 0.4977, 0.0054, 0.6106], ["Si", 0.6648, 0.3364, 0.6114], ["Si", 0.8279, 0.6671, 0.6129], ["Si", 0.8289, 0.1677, 0.6104], ["C", 0.1647, 0.6689, 0.5967], ["C", 0.3324, 0.0043, 0.596], ["C", 0.1668, 0.1702, 0.5969], ["C", 0.3329, 0.5011, 0.5968], ["C", 0.498, 0.836, 0.5977], ["C", 0.5003, 0.3371, 0.5969], ["C", 0.6648, 0.6679, 0.5968], ["C", 0.8324, 0.0032, 0.5961], ["C", 0.6648, 0.1708, 0.5965], ["C", 0.8304, 0.5026, 0.5974], ["C", 0.9964, 0.8353, 0.5985], ["C", 0.9993, 0.3366, 0.5983], ["Si", 0.1661, 0.6667, 0.5548], ["Si", 0.3332, 0.0007, 0.5544], ["Si", 0.1665, 0.1673, 0.5548], ["Si", 0.3332, 0.4999, 0.5548], ["Si", 0.4995, 0.8338, 0.555], ["Si", 0.5003, 0.3341, 0.5547], ["Si", 0.6665, 0.6666, 0.5548], ["Si", 0.8333, 0.0006, 0.5545], ["Si", 0.6663, 0.1676, 0.5547], ["Si", 0.8327, 0.5005, 0.5551], ["Si", 0.9988, 0.8334, 0.5555], ["Si", 0.0001, 0.334, 0.5554], ["C", 0.1667, 0.5, 0.5408], ["C", 0.3333, 0.8333, 0.5408], ["C", 0.1667, 1.0, 0.5408], ["C", 0.3333, 0.3333, 0.5408], ["C", 0.5, 0.6667, 0.5408], ["C", 0.5, 0.1667, 0.5408], ["C", 0.6667, 0.5, 0.5408], ["C", 0.8333, 0.8333, 0.5408], ["C", 0.6667, 1.0, 0.5408], ["C", 0.8333, 0.3333, 0.5408], ["C", 0.0, 0.6667, 0.5408], ["C", 0.0, 0.1667, 0.5408], ["Si", 0.1667, 0.5, 0.4986], ["Si", 0.3333, 0.8333, 0.4986], ["Si", 0.1667, 1.0, 0.4986], ["Si", 0.3333, 0.3333, 0.4986], ["Si", 0.5, 0.6667, 0.4986], ["Si", 0.5, 0.1667, 0.4986], ["Si", 0.6667, 0.5, 0.4986], ["Si", 0.8333, 0.8333, 0.4986], ["Si", 0.6667, 1.0, 0.4986], ["Si", 0.8333, 0.3333, 0.4986], ["Si", 0.0, 0.6667, 0.4986], ["Si", 0.0, 0.1667, 0.4986], ["C", 0.1667, 0.6667, 0.4845], ["C", 0.3333, 0.0, 0.4845], ["C", 0.1667, 0.1667, 0.4845], ["C", 0.3333, 0.5, 0.4845], ["C", 0.5, 0.8333, 0.4845], ["C", 0.5, 0.3333, 0.4845], ["C", 0.6667, 0.6667, 0.4845], ["C", 0.8333, 0.0, 0.4845], ["C", 0.6667, 0.1667, 0.4845], ["C", 0.8333, 0.5, 0.4845], ["C", 0.0, 0.8333, 0.4845], ["C", 0.0, 0.3333, 0.4845], ["Si", 0.1667, 0.6667, 0.4424], ["Si", 0.3333, 0.0, 0.4424], ["Si", 0.1667, 0.1667, 0.4424], ["Si", 0.3333, 0.5, 0.4424], ["Si", 0.5, 0.8333, 0.4424], ["Si", 0.5, 0.3333, 0.4424], ["Si", 0.6667, 0.6667, 0.4424], ["Si", 0.8333, 0.0, 0.4424], ["Si", 0.6667, 0.1667, 0.4424], ["Si", 0.8333, 0.5, 0.4424], ["Si", 0.0, 0.8333, 0.4424], ["Si", 0.0, 0.3333, 0.4424], ["C", 1.0, 0.5, 0.4285], ["C", 0.1667, 0.8333, 0.4285], ["C", 0.0, 0.0, 0.4285], ["C", 0.1667, 0.3333, 0.4285], ["C", 0.3333, 0.6667, 0.4285], ["C", 0.3333, 0.1667, 0.4285], ["C", 0.5, 0.5, 0.4285], ["C", 0.6667, 0.8333, 0.4285], ["C", 0.5, 1.0, 0.4285], ["C", 0.6667, 0.3333, 0.4285], ["C", 0.8333, 0.6667, 0.4285], ["C", 0.8333, 0.1667, 0.4285], ["Si", 1.0, 0.5, 0.3863], ["Si", 0.1667, 0.8333, 0.3863], ["Si", 0.0, 0.0, 0.3863], ["Si", 0.1667, 0.3333, 0.3863], ["Si", 0.3333, 0.6667, 0.3863], ["Si", 0.3333, 0.1667, 0.3863], ["Si", 0.5, 0.5, 0.3863], ["Si", 0.6667, 0.8333, 0.3863], ["Si", 0.5, 1.0, 0.3863], ["Si", 0.6667, 0.3333, 0.3863], ["Si", 0.8333, 0.6667, 0.3863], ["Si", 0.8333, 0.1667, 0.3863], ["C", 0.1667, 0.6667, 0.3723], ["C", 0.3333, 0.0, 0.3723], ["C", 0.1667, 0.1667, 0.3723], ["C", 0.3333, 0.5, 0.3723], ["C", 0.5, 0.8333, 0.3723], ["C", 0.5, 0.3333, 0.3723], ["C", 0.6667, 0.6667, 0.3723], ["C", 0.8333, 0.0, 0.3723], ["C", 0.6667, 0.1667, 0.3723], ["C", 0.8333, 0.5, 0.3723], ["C", 0.0, 0.8333, 0.3723], ["C", 0.0, 0.3333, 0.3723], ["H", 0.1667, 0.6667, 0.3484], ["H", 0.3333, 0.0, 0.3484], ["H", 0.1667, 0.1667, 0.3484], ["H", 0.3333, 0.5, 0.3484], ["H", 0.5, 0.8333, 0.3484], ["H", 0.5, 0.3333, 0.3484], ["H", 0.6667, 0.6667, 0.3484], ["H", 0.8333, 0.0, 0.3484], ["H", 0.6667, 0.1667, 0.3484], ["H", 0.8333, 0.5, 0.3484], ["H", 0.0, 0.8333, 0.3484], ["H", 0.0, 0.3333, 0.3484], ["Si", 0.0033, 0.5032, 0.9996], ["Si", 0.1732, 0.8403, 0.9995], ["Si", 0.0026, 0.0015, 0.9993], ["Si", 0.1648, 0.3319, 0.0002], ["Si", 0.3353, 0.6679, 0.0007], ["Si", 0.3399, 0.1695, 0.9999], ["Si", 0.5026, 0.5006, 0.9997], ["Si", 0.6648, 0.8352, 0.0011], ["Si", 0.4981, 0.9959, 0.0009], ["Si", 0.6686, 0.3368, 0.9998], ["Si", 0.8361, 0.6719, 0.9987], ["Si", 0.8319, 0.1692, 0.9997], ["C", 0.1696, 0.6704, 0.0136], ["C", 0.3365, 0.0023, 0.0149], ["C", 0.1688, 0.1677, 0.0133], ["C", 0.3327, 0.499, 0.0133], ["C", 0.4998, 0.8323, 0.0151], ["C", 0.503, 0.3366, 0.0144], ["C", 0.6692, 0.6697, 0.0138], ["C", 0.8348, 0.0026, 0.013], ["C", 0.6658, 0.1664, 0.0134], ["C", 0.8368, 0.5051, 0.0131], ["C", 0.0029, 0.8358, 0.0131], ["C", 0.9993, 0.3339, 0.0141], ["Si", 0.1671, 0.6675, 0.0559], ["Si", 0.3339, 0.0004, 0.0564], ["Si", 0.167, 0.1668, 0.0558], ["Si", 0.333, 0.4995, 0.0559], ["Si", 0.4996, 0.8329, 0.0568], ["Si", 0.5005, 0.3339, 0.0561], ["Si", 0.6673, 0.6669, 0.056], ["Si", 0.8338, 0.0006, 0.0559], ["Si", 0.6665, 0.1667, 0.0559], ["Si", 0.834, 0.5013, 0.0556], ["Si", 0.0004, 0.8336, 0.0557], ["Si", 0.9997, 0.3333, 0.0561], ["C", 0.1667, 0.5, 0.07], ["C", 0.3333, 0.8333, 0.07], ["C", 0.1667, 1.0, 0.07], ["C", 0.3333, 0.3333, 0.07], ["C", 0.5, 0.6667, 0.07], ["C", 0.5, 0.1667, 0.07], ["C", 0.6667, 0.5, 0.07], ["C", 0.8333, 0.8333, 0.07], ["C", 0.6667, 1.0, 0.07], ["C", 0.8333, 0.3333, 0.07], ["C", 0.0, 0.6667, 0.07], ["C", 0.0, 0.1667, 0.07], ["Si", 0.1667, 0.5, 0.1122], ["Si", 0.3333, 0.8333, 0.1122], ["Si", 0.1667, 1.0, 0.1122], ["Si", 0.3333, 0.3333, 0.1122], ["Si", 0.5, 0.6667, 0.1122], ["Si", 0.5, 0.1667, 0.1122], ["Si", 0.6667, 0.5, 0.1122], ["Si", 0.8333, 0.8333, 0.1122], ["Si", 0.6667, 1.0, 0.1122], ["Si", 0.8333, 0.3333, 0.1122], ["Si", 0.0, 0.6667, 0.1122], ["Si", 0.0, 0.1667, 0.1122], ["C", 0.1667, 0.6667, 0.1263], ["C", 0.3333, 0.0, 0.1263], ["C", 0.1667, 0.1667, 0.1263], ["C", 0.3333, 0.5, 0.1263], ["C", 0.5, 0.8333, 0.1263], ["C", 0.5, 0.3333, 0.1263], ["C", 0.6667, 0.6667, 0.1263], ["C", 0.8333, 0.0, 0.1263], ["C", 0.6667, 0.1667, 0.1263], ["C", 0.8333, 0.5, 0.1263], ["C", 0.0, 0.8333, 0.1263], ["C", 0.0, 0.3333, 0.1263], ["Si", 0.1667, 0.6667, 0.1684], ["Si", 0.3333, 0.0, 0.1684], ["Si", 0.1667, 0.1667, 0.1684], ["Si", 0.3333, 0.5, 0.1684], ["Si", 0.5, 0.8333, 0.1684], ["Si", 0.5, 0.3333, 0.1684], ["Si", 0.6667, 0.6667, 0.1684], ["Si", 0.8333, 0.0, 0.1684], ["Si", 0.6667, 0.1667, 0.1684], ["Si", 0.8333, 0.5, 0.1684], ["Si", 0.0, 0.8333, 0.1684], ["Si", 0.0, 0.3333, 0.1684], ["C", 1.0, 0.5, 0.1823], ["C", 0.1667, 0.8333, 0.1823], ["C", 0.0, 0.0, 0.1823], ["C", 0.1667, 0.3333, 0.1823], ["C", 0.3333, 0.6667, 0.1823], ["C", 0.3333, 0.1667, 0.1823], ["C", 0.5, 0.5, 0.1823], ["C", 0.6667, 0.8333, 0.1823], ["C", 0.5, 1.0, 0.1823], ["C", 0.6667, 0.3333, 0.1823], ["C", 0.8333, 0.6667, 0.1823], ["C", 0.8333, 0.1667, 0.1823], ["Si", 1.0, 0.5, 0.2245], ["Si", 0.1667, 0.8333, 0.2245], ["Si", 0.0, 0.0, 0.2245], ["Si", 0.1667, 0.3333, 0.2245], ["Si", 0.3333, 0.6667, 0.2245], ["Si", 0.3333, 0.1667, 0.2245], ["Si", 0.5, 0.5, 0.2245], ["Si", 0.6667, 0.8333, 0.2245], ["Si", 0.5, 1.0, 0.2245], ["Si", 0.6667, 0.3333, 0.2245], ["Si", 0.8333, 0.6667, 0.2245], ["Si", 0.8333, 0.1667, 0.2245], ["C", 0.1667, 0.6667, 0.2385], ["C", 0.3333, 0.0, 0.2385], ["C", 0.1667, 0.1667, 0.2385], ["C", 0.3333, 0.5, 0.2385], ["C", 0.5, 0.8333, 0.2385], ["C", 0.5, 0.3333, 0.2385], ["C", 0.6667, 0.6667, 0.2385], ["C", 0.8333, 0.0, 0.2385], ["C", 0.6667, 0.1667, 0.2385], ["C", 0.8333, 0.5, 0.2385], ["C", 0.0, 0.8333, 0.2385], ["C", 0.0, 0.3333, 0.2385], ["H", 0.1667, 0.6667, 0.2624], ["H", 0.3333, 0.0, 0.2624], ["H", 0.1667, 0.1667, 0.2624], ["H", 0.3333, 0.5, 0.2624], ["H", 0.5, 0.8333, 0.2624], ["H", 0.5, 0.3333, 0.2624], ["H", 0.6667, 0.6667, 0.2624], ["H", 0.8333, 0.0, 0.2624], ["H", 0.6667, 0.1667, 0.2624], ["H", 0.8333, 0.5, 0.2624], ["H", 0.0, 0.8333, 0.2624], ["H", 0.0, 0.3333, 0.2624], ["O", 0.5497, 0.2475, 0.7674], ["Sc", 0.5214, 0.1553, 0.8173], ["Ga", 0.2145, 0.6727, 0.8888], ["Ga", 0.4909, 0.8416, 0.6995], ["O", 0.5916, 0.7155, 0.9128], ["O", 0.1756, 0.0249, 0.6922], ["O", 0.739, 0.5407, 0.8863], ["O", 0.2321, 0.5291, 0.9077], ["Sc", 0.099, 0.8715, 0.7241], ["Ga", 0.2855, 0.1632, 0.8802], ["O", 0.5027, 0.5018, 0.6483], ["O", 0.5602, 0.1393, 0.9197], ["O", 0.8604, 0.3566, 0.9072], ["O", 0.9974, 0.0315, 0.6472], ["O", 0.7812, 0.8936, 0.857], ["Ga", 0.5022, 0.0422, 0.8849], ["O", 0.016, 0.5025, 0.9635], ["O", 0.3239, 0.3396, 0.6938], ["Sc", 0.1147, 0.0833, 0.8111], ["O", 0.4853, 0.8777, 0.7404], ["Ga", 0.3745, 0.0389, 0.9415], ["O", 0.5394, 0.0069, 0.8478], ["Ga", 0.484, 0.3349, 0.677], ["O", 0.8358, 0.6929, 0.9613], ["O", 0.3831, 0.3667, 0.8803], ["O", 0.8027, 0.3118, 0.6981], ["Sc", 0.1674, 0.6777, 0.6725], ["O", 0.9401, 0.8571, 0.7498], ["O", 0.1187, 0.09, 0.8573], ["O", 0.9899, 0.5208, 0.6479], ["O", 0.2771, 0.0369, 0.7516], ["O", 0.0641, 0.8797, 0.8031], ["O", 0.2957, 0.5859, 0.764], ["Ga", 0.5633, 0.5433, 0.8099], ["O", 0.4939, 0.0237, 0.6469], ["Sc", 0.1188, 0.5654, 0.7387], ["O", 0.1806, 0.3394, 0.6486], ["Ga", 0.8075, 0.9055, 0.7354], ["Ga", 0.3193, 0.5027, 0.6764], ["O", 0.1474, 0.3272, 0.9625], ["Ga", 0.3749, 0.5226, 0.8634], ["O", 0.9846, 0.1563, 0.9049], ["Ga", 0.2359, 0.4282, 0.7896], ["O", 0.3157, 0.6478, 0.6468], ["O", 0.492, 0.6713, 0.6916], ["O", 0.9771, 0.3594, 0.7512], ["Ga", 0.893, 0.2285, 0.7197], ["O", 0.1943, 0.5404, 0.7001], ["Ga", 0.6237, 0.5481, 0.74], ["O", 0.325, 0.8635, 0.6956], ["O", 0.8332, 0.1722, 0.9619], ["O", 0.1867, 0.8629, 0.9633], ["Ga", 0.1667, 0.5009, 0.9444], ["O", 0.6632, 0.011, 0.6921], ["O", 0.6467, 0.8286, 0.9641], ["Ga", 0.9484, 0.0125, 0.8796], ["Ga", 0.9082, 0.5298, 0.8919], ["Ga", 0.9889, 0.1555, 0.9439], ["O", 0.3312, 0.154, 0.8107], ["Ga", 0.6565, 0.1666, 0.6724], ["O", 0.1901, 0.2453, 0.7769], ["Ga", 0.4864, 0.8082, 0.9379], ["O", 0.3423, 0.1786, 0.647], ["O", 0.3535, 0.1688, 0.9644], ["O", 0.4244, 0.9694, 0.792], ["O", 0.6821, 0.8373, 0.646], ["O", 0.1219, 0.743, 0.7564], ["Ga", 0.4859, 0.7378, 0.7633], ["Ga", 0.1481, 0.1755, 0.6771], ["Ga", 0.3269, 0.0142, 0.6714], ["O", 0.6611, 0.3358, 0.649], ["O", 0.4692, 0.1912, 0.8661], ["Ga", 0.3655, 0.2409, 0.7723], ["O", 0.0611, 0.3874, 0.8078], ["Sc", 0.8372, 0.5061, 0.6803], ["O", 0.3668, 0.484, 0.8208], ["O", 0.6102, 0.3973, 0.8222], ["O", 0.8066, 0.652, 0.6496], ["Ga", 0.8985, 0.2186, 0.7853], ["O", 0.513, 0.5108, 0.9637], ["O", 0.0117, 0.656, 0.7024], ["O", 0.1855, 0.8495, 0.6462], ["O", 0.7456, 0.2395, 0.7999], ["O", 0.6771, 0.3413, 0.9643], ["O", 0.9084, 0.5593, 0.8033], ["Sc", 0.4699, 0.0623, 0.7432], ["O", 0.8047, 0.8513, 0.6957], ["Ga", 0.573, 0.407, 0.8647], ["O", 0.3364, 0.6637, 0.9631], ["Ga", 0.6606, 0.6691, 0.9463], ["O", 0.9789, 0.1534, 0.6957], ["Ga", 0.8267, 0.0065, 0.6704], ["O", 0.8977, 0.8422, 0.9016], ["O", 0.2162, 0.7254, 0.8133], ["Ga", 0.2223, 0.8716, 0.7873], ["Sc", 0.0456, 0.8469, 0.9303], ["O", 0.3519, 0.6803, 0.8608], ["O", 0.0677, 0.6934, 0.91], ["O", 0.7784, 0.5445, 0.7571], ["O", 0.2417, 0.0261, 0.9105], ["Ga", 0.7188, 0.7222, 0.8815], ["Ga", 0.7414, 0.265, 0.9368], ["O", 0.0025, 0.0063, 0.9623], ["Ga", 0.6633, 0.684, 0.6735], ["O", 0.9061, 0.0628, 0.8055], ["Ga", 0.7574, 0.8808, 0.8156], ["O", 0.4834, 0.9682, 0.9644], ["O", 0.8167, 0.0769, 0.7485], ["O", 0.6379, 0.7286, 0.7458], ["O", 0.5653, 0.801, 0.8016], ["O", 0.807, 0.1528, 0.6465], ["O", 0.5776, 0.5968, 0.8543], ["O", 0.4827, 0.4578, 0.7699], ["O", 0.3934, 0.86, 0.908], ["O", 0.6409, 0.51, 0.699], ["Ga", 0.054, 0.5499, 0.8222], ["O", 0.7504, 0.7098, 0.8036], ["Ga", 0.7397, 0.4022, 0.7865], ["Ga", 0.9088, 0.7174, 0.7817], ["Sc", 0.4213, 0.8206, 0.8261], ["O", 0.0457, 0.5633, 0.8625], ["O", 0.4934, 0.1707, 0.6952]]}, "structure_after_r2scan": {"lattice_angstrom": [[9.228, 5.328, 0.0], [-9.228, 5.328, 0.0], [0.0, 0.0, 44.866]], "sites_fractional": [["Si", 0.0004, 0.5024, 0.6112], ["Si", 0.1714, 0.8365, 0.6102], ["Si", 0.0031, 0.0049, 0.6108], ["Si", 0.1708, 0.3345, 0.6118], ["Si", 0.3345, 0.6643, 0.6104], ["Si", 0.3368, 0.1692, 0.6097], ["Si", 0.5023, 0.5005, 0.6107], ["Si", 0.6705, 0.8349, 0.61], ["Si", 0.5012, 0.0034, 0.6102], ["Si", 0.6682, 0.3347, 0.611], ["Si", 0.8316, 0.6656, 0.6124], ["Si", 0.8321, 0.1652, 0.6103], ["C", 0.1682, 0.6672, 0.5968], ["C", 0.3353, 0.0026, 0.5959], ["C", 0.1699, 0.1688, 0.5966], ["C", 0.3357, 0.4996, 0.5966], ["C", 0.5015, 0.8348, 0.5976], ["C", 0.5031, 0.3353, 0.5968], ["C", 0.6677, 0.6669, 0.5968], ["C", 0.8355, 0.0015, 0.5961], ["C", 0.6682, 0.1692, 0.5965], ["C", 0.8337, 0.5011, 0.5973], ["C", 0.0004, 0.8338, 0.5985], ["C", 0.0018, 0.3343, 0.5983], ["Si", 0.1667, 0.6665, 0.5548], ["Si", 0.3336, 0.0004, 0.5543], ["Si", 0.1671, 0.1671, 0.5547], ["Si", 0.3337, 0.4996, 0.5547], ["Si", 0.5001, 0.8335, 0.555], ["Si", 0.5007, 0.3338, 0.5547], ["Si", 0.6668, 0.6664, 0.5548], ["Si", 0.8338, 0.0002, 0.5545], ["Si", 0.6669, 0.1674, 0.5546], ["Si", 0.8332, 0.5002, 0.555], ["Si", 0.9995, 0.833, 0.5554], ["Si", 0.0005, 0.3335, 0.5553], ["C", 0.1667, 0.5, 0.5408], ["C", 0.3333, 0.8333, 0.5408], ["C", 0.1667, 1.0, 0.5408], ["C", 0.3333, 0.3333, 0.5408], ["C", 0.5, 0.6667, 0.5408], ["C", 0.5, 0.1667, 0.5408], ["C", 0.6667, 0.5, 0.5408], ["C", 0.8333, 0.8333, 0.5408], ["C", 0.6667, 1.0, 0.5408], ["C", 0.8333, 0.3333, 0.5408], ["C", 0.0, 0.6667, 0.5408], ["C", 0.0, 0.1667, 0.5408], ["Si", 0.1667, 0.5, 0.4986], ["Si", 0.3333, 0.8333, 0.4986], ["Si", 0.1667, 1.0, 0.4986], ["Si", 0.3333, 0.3333, 0.4986], ["Si", 0.5, 0.6667, 0.4986], ["Si", 0.5, 0.1667, 0.4986], ["Si", 0.6667, 0.5, 0.4986], ["Si", 0.8333, 0.8333, 0.4986], ["Si", 0.6667, 1.0, 0.4986], ["Si", 0.8333, 0.3333, 0.4986], ["Si", 0.0, 0.6667, 0.4986], ["Si", 0.0, 0.1667, 0.4986], ["C", 0.1667, 0.6667, 0.4845], ["C", 0.3333, 0.0, 0.4845], ["C", 0.1667, 0.1667, 0.4845], ["C", 0.3333, 0.5, 0.4845], ["C", 0.5, 0.8333, 0.4845], ["C", 0.5, 0.3333, 0.4845], ["C", 0.6667, 0.6667, 0.4845], ["C", 0.8333, 0.0, 0.4845], ["C", 0.6667, 0.1667, 0.4845], ["C", 0.8333, 0.5, 0.4845], ["C", 0.0, 0.8333, 0.4845], ["C", 0.0, 0.3333, 0.4845], ["Si", 0.1667, 0.6667, 0.4424], ["Si", 0.3333, 0.0, 0.4424], ["Si", 0.1667, 0.1667, 0.4424], ["Si", 0.3333, 0.5, 0.4424], ["Si", 0.5, 0.8333, 0.4424], ["Si", 0.5, 0.3333, 0.4424], ["Si", 0.6667, 0.6667, 0.4424], ["Si", 0.8333, 0.0, 0.4424], ["Si", 0.6667, 0.1667, 0.4424], ["Si", 0.8333, 0.5, 0.4424], ["Si", 0.0, 0.8333, 0.4424], ["Si", 0.0, 0.3333, 0.4424], ["C", 1.0, 0.5, 0.4285], ["C", 0.1667, 0.8333, 0.4285], ["C", 0.0, 0.0, 0.4285], ["C", 0.1667, 0.3333, 0.4285], ["C", 0.3333, 0.6667, 0.4285], ["C", 0.3333, 0.1667, 0.4285], ["C", 0.5, 0.5, 0.4285], ["C", 0.6667, 0.8333, 0.4285], ["C", 0.5, 1.0, 0.4285], ["C", 0.6667, 0.3333, 0.4285], ["C", 0.8333, 0.6667, 0.4285], ["C", 0.8333, 0.1667, 0.4285], ["Si", 1.0, 0.5, 0.3863], ["Si", 0.1667, 0.8333, 0.3863], ["Si", 0.0, 0.0, 0.3863], ["Si", 0.1667, 0.3333, 0.3863], ["Si", 0.3333, 0.6667, 0.3863], ["Si", 0.3333, 0.1667, 0.3863], ["Si", 0.5, 0.5, 0.3863], ["Si", 0.6667, 0.8333, 0.3863], ["Si", 0.5, 1.0, 0.3863], ["Si", 0.6667, 0.3333, 0.3863], ["Si", 0.8333, 0.6667, 0.3863], ["Si", 0.8333, 0.1667, 0.3863], ["C", 0.1667, 0.6667, 0.3723], ["C", 0.3333, 0.0, 0.3723], ["C", 0.1667, 0.1667, 0.3723], ["C", 0.3333, 0.5, 0.3723], ["C", 0.5, 0.8333, 0.3723], ["C", 0.5, 0.3333, 0.3723], ["C", 0.6667, 0.6667, 0.3723], ["C", 0.8333, 0.0, 0.3723], ["C", 0.6667, 0.1667, 0.3723], ["C", 0.8333, 0.5, 0.3723], ["C", 0.0, 0.8333, 0.3723], ["C", 0.0, 0.3333, 0.3723], ["H", 0.1667, 0.6667, 0.3484], ["H", 0.3333, 0.0, 0.3484], ["H", 0.1667, 0.1667, 0.3484], ["H", 0.3333, 0.5, 0.3484], ["H", 0.5, 0.8333, 0.3484], ["H", 0.5, 0.3333, 0.3484], ["H", 0.6667, 0.6667, 0.3484], ["H", 0.8333, 0.0, 0.3484], ["H", 0.6667, 0.1667, 0.3484], ["H", 0.8333, 0.5, 0.3484], ["H", 0.0, 0.8333, 0.3484], ["H", 0.0, 0.3333, 0.3484], ["Si", 0.9986, 0.4991, 0.0011], ["Si", 0.1652, 0.832, 0.0002], ["Si", 0.0003, 0.9966, 0.9992], ["Si", 0.1623, 0.3302, 0.9998], ["Si", 0.3275, 0.6636, 0.0011], ["Si", 0.3347, 0.1659, 0.9997], ["Si", 0.4984, 0.498, 0.9993], ["Si", 0.6607, 0.8294, 0.9999], ["Si", 0.496, 0.9974, 0.0016], ["Si", 0.6651, 0.3321, 0.0001], ["Si", 0.8307, 0.6669, 0.9989], ["Si", 0.8329, 0.1649, 0.0004], ["C", 0.1641, 0.6653, 0.0148], ["C", 0.3318, 0.9992, 0.0146], ["C", 0.1663, 0.1655, 0.0131], ["C", 0.3299, 0.4969, 0.0132], ["C", 0.4967, 0.8311, 0.0142], ["C", 0.4999, 0.3328, 0.0139], ["C", 0.6644, 0.6662, 0.014], ["C", 0.8311, 0.9968, 0.0127], ["C", 0.6659, 0.1649, 0.0137], ["C", 0.8312, 0.4995, 0.0133], ["C", 0.9981, 0.8313, 0.0136], ["C", 0.9977, 0.3309, 0.0146], ["Si", 0.1661, 0.6665, 0.0564], ["Si", 0.3328, 0.9999, 0.0563], ["Si", 0.1668, 0.1665, 0.0557], ["Si", 0.3324, 0.499, 0.0558], ["Si", 0.4993, 0.8327, 0.0564], ["Si", 0.5002, 0.3334, 0.0559], ["Si", 0.6664, 0.6667, 0.0559], ["Si", 0.8329, 0.999, 0.0557], ["Si", 0.6667, 0.1665, 0.0562], ["Si", 0.8328, 0.5002, 0.0558], ["Si", 0.9994, 0.8329, 0.0558], ["Si", 0.9996, 0.3327, 0.0564], ["C", 0.1667, 0.5, 0.07], ["C", 0.3333, 0.8333, 0.07], ["C", 0.1667, 1.0, 0.07], ["C", 0.3333, 0.3333, 0.07], ["C", 0.5, 0.6667, 0.07], ["C", 0.5, 0.1667, 0.07], ["C", 0.6667, 0.5, 0.07], ["C", 0.8333, 0.8333, 0.07], ["C", 0.6667, 1.0, 0.07], ["C", 0.8333, 0.3333, 0.07], ["C", 0.0, 0.6667, 0.07], ["C", 0.0, 0.1667, 0.07], ["Si", 0.1667, 0.5, 0.1122], ["Si", 0.3333, 0.8333, 0.1122], ["Si", 0.1667, 1.0, 0.1122], ["Si", 0.3333, 0.3333, 0.1122], ["Si", 0.5, 0.6667, 0.1122], ["Si", 0.5, 0.1667, 0.1122], ["Si", 0.6667, 0.5, 0.1122], ["Si", 0.8333, 0.8333, 0.1122], ["Si", 0.6667, 1.0, 0.1122], ["Si", 0.8333, 0.3333, 0.1122], ["Si", 0.0, 0.6667, 0.1122], ["Si", 0.0, 0.1667, 0.1122], ["C", 0.1667, 0.6667, 0.1263], ["C", 0.3333, 0.0, 0.1263], ["C", 0.1667, 0.1667, 0.1263], ["C", 0.3333, 0.5, 0.1263], ["C", 0.5, 0.8333, 0.1263], ["C", 0.5, 0.3333, 0.1263], ["C", 0.6667, 0.6667, 0.1263], ["C", 0.8333, 0.0, 0.1263], ["C", 0.6667, 0.1667, 0.1263], ["C", 0.8333, 0.5, 0.1263], ["C", 0.0, 0.8333, 0.1263], ["C", 0.0, 0.3333, 0.1263], ["Si", 0.1667, 0.6667, 0.1684], ["Si", 0.3333, 0.0, 0.1684], ["Si", 0.1667, 0.1667, 0.1684], ["Si", 0.3333, 0.5, 0.1684], ["Si", 0.5, 0.8333, 0.1684], ["Si", 0.5, 0.3333, 0.1684], ["Si", 0.6667, 0.6667, 0.1684], ["Si", 0.8333, 0.0, 0.1684], ["Si", 0.6667, 0.1667, 0.1684], ["Si", 0.8333, 0.5, 0.1684], ["Si", 0.0, 0.8333, 0.1684], ["Si", 0.0, 0.3333, 0.1684], ["C", 1.0, 0.5, 0.1823], ["C", 0.1667, 0.8333, 0.1823], ["C", 0.0, 0.0, 0.1823], ["C", 0.1667, 0.3333, 0.1823], ["C", 0.3333, 0.6667, 0.1823], ["C", 0.3333, 0.1667, 0.1823], ["C", 0.5, 0.5, 0.1823], ["C", 0.6667, 0.8333, 0.1823], ["C", 0.5, 1.0, 0.1823], ["C", 0.6667, 0.3333, 0.1823], ["C", 0.8333, 0.6667, 0.1823], ["C", 0.8333, 0.1667, 0.1823], ["Si", 1.0, 0.5, 0.2245], ["Si", 0.1667, 0.8333, 0.2245], ["Si", 0.0, 0.0, 0.2245], ["Si", 0.1667, 0.3333, 0.2245], ["Si", 0.3333, 0.6667, 0.2245], ["Si", 0.3333, 0.1667, 0.2245], ["Si", 0.5, 0.5, 0.2245], ["Si", 0.6667, 0.8333, 0.2245], ["Si", 0.5, 1.0, 0.2245], ["Si", 0.6667, 0.3333, 0.2245], ["Si", 0.8333, 0.6667, 0.2245], ["Si", 0.8333, 0.1667, 0.2245], ["C", 0.1667, 0.6667, 0.2385], ["C", 0.3333, 0.0, 0.2385], ["C", 0.1667, 0.1667, 0.2385], ["C", 0.3333, 0.5, 0.2385], ["C", 0.5, 0.8333, 0.2385], ["C", 0.5, 0.3333, 0.2385], ["C", 0.6667, 0.6667, 0.2385], ["C", 0.8333, 0.0, 0.2385], ["C", 0.6667, 0.1667, 0.2385], ["C", 0.8333, 0.5, 0.2385], ["C", 0.0, 0.8333, 0.2385], ["C", 0.0, 0.3333, 0.2385], ["H", 0.1667, 0.6667, 0.2624], ["H", 0.3333, 0.0, 0.2624], ["H", 0.1667, 0.1667, 0.2624], ["H", 0.3333, 0.5, 0.2624], ["H", 0.5, 0.8333, 0.2624], ["H", 0.5, 0.3333, 0.2624], ["H", 0.6667, 0.6667, 0.2624], ["H", 0.8333, 0.0, 0.2624], ["H", 0.6667, 0.1667, 0.2624], ["H", 0.8333, 0.5, 0.2624], ["H", 0.0, 0.8333, 0.2624], ["H", 0.0, 0.3333, 0.2624], ["O", 0.5957, 0.2284, 0.7646], ["Sc", 0.5706, 0.1403, 0.8168], ["Ga", 0.2793, 0.663, 0.8881], ["Ga", 0.5006, 0.8296, 0.6989], ["O", 0.6447, 0.6731, 0.9058], ["O", 0.1893, 0.0213, 0.6924], ["O", 0.8076, 0.526, 0.8823], ["O", 0.271, 0.525, 0.9124], ["Sc", 0.1366, 0.8651, 0.7227], ["Ga", 0.3477, 0.1721, 0.8758], ["O", 0.5076, 0.4982, 0.648], ["O", 0.634, 0.1674, 0.9172], ["O", 0.9525, 0.3832, 0.9145], ["O", 0.0059, 0.0283, 0.6469], ["O", 0.8403, 0.8782, 0.8546], ["Ga", 0.5434, 0.0381, 0.8863], ["O", 0.999, 0.4907, 0.9648], ["O", 0.3354, 0.3342, 0.693], ["Sc", 0.161, 0.069, 0.8101], ["O", 0.496, 0.8545, 0.7404], ["Ga", 0.4769, 0.1415, 0.942], ["O", 0.5762, 0.9928, 0.8495], ["Ga", 0.496, 0.3321, 0.6759], ["O", 0.8207, 0.6713, 0.9627], ["O", 0.4506, 0.3703, 0.8793], ["O", 0.8139, 0.3056, 0.6982], ["Sc", 0.1761, 0.6714, 0.6723], ["O", 0.9758, 0.8485, 0.7482], ["O", 0.171, 0.0908, 0.8572], ["O", 0.9978, 0.517, 0.6477], ["O", 0.3216, 0.0227, 0.7511], ["O", 0.1119, 0.8663, 0.8015], ["O", 0.3382, 0.5659, 0.7633], ["Ga", 0.6168, 0.5301, 0.807], ["O", 0.501, 0.0212, 0.6467], ["Sc", 0.1597, 0.5481, 0.7413], ["O", 0.1882, 0.3365, 0.6483], ["Ga", 0.8404, 0.8945, 0.7348], ["Ga", 0.3324, 0.4969, 0.6749], ["O", 0.1426, 0.3249, 0.9623], ["Ga", 0.4578, 0.5301, 0.8621], ["O", 0.9913, 0.1346, 0.9041], ["Ga", 0.2892, 0.4117, 0.7896], ["O", 0.326, 0.6462, 0.6467], ["O", 0.5045, 0.6633, 0.6912], ["O", 0.998, 0.3456, 0.7505], ["Ga", 0.9034, 0.219, 0.7192], ["O", 0.2102, 0.5362, 0.6999], ["Ga", 0.6611, 0.5369, 0.7392], ["O", 0.3376, 0.8605, 0.696], ["O", 0.8421, 0.1681, 0.9625], ["O", 0.1701, 0.835, 0.9644], ["Ga", 0.1421, 0.4872, 0.9411], ["O", 0.6653, 0.0112, 0.6943], ["O", 0.635, 0.8144, 0.9622], ["Ga", 0.9951, 0.0082, 0.8785], ["Ga", 0.9779, 0.5292, 0.8888], ["Ga", 0.9983, 0.148, 0.9433], ["O", 0.3796, 0.144, 0.8105], ["Ga", 0.6667, 0.1644, 0.6715], ["O", 0.2373, 0.2285, 0.7763], ["Ga", 0.4744, 0.8227, 0.945], ["O", 0.3461, 0.1738, 0.6468], ["O", 0.3473, 0.1664, 0.9635], ["O", 0.4656, 0.9535, 0.794], ["O", 0.688, 0.8367, 0.6463], ["O", 0.1513, 0.7262, 0.7556], ["Ga", 0.5237, 0.7286, 0.7628], ["Ga", 0.1606, 0.1701, 0.6762], ["Ga", 0.3374, 0.0103, 0.6704], ["O", 0.6664, 0.3325, 0.6488], ["O", 0.5295, 0.1924, 0.8635], ["Ga", 0.4112, 0.2207, 0.7714], ["O", 0.1086, 0.3688, 0.8053], ["Sc", 0.85, 0.5032, 0.68], ["O", 0.4248, 0.479, 0.8199], ["O", 0.6627, 0.384, 0.8187], ["O", 0.812, 0.6482, 0.6492], ["Ga", 0.9387, 0.2002, 0.784], ["O", 0.5049, 0.5031, 0.9634], ["O", 0.0229, 0.661, 0.7001], ["O", 0.1951, 0.8451, 0.6462], ["O", 0.7905, 0.2242, 0.8], ["O", 0.6628, 0.3158, 0.9629], ["O", 0.9577, 0.5416, 0.8003], ["Sc", 0.512, 0.0569, 0.7368], ["O", 0.815, 0.8488, 0.6947], ["Ga", 0.6381, 0.4022, 0.8611], ["O", 0.3212, 0.6669, 0.9642], ["Ga", 0.6575, 0.6519, 0.9446], ["O", 0.9906, 0.1493, 0.6946], ["Ga", 0.838, 0.0036, 0.6699], ["O", 0.9722, 0.8425, 0.8985], ["O", 0.2646, 0.7053, 0.8111], ["Ga", 0.269, 0.8555, 0.7858], ["Sc", 0.1383, 0.8702, 0.9243], ["O", 0.4132, 0.6712, 0.8608], ["O", 0.134, 0.6965, 0.9063], ["O", 0.8166, 0.5292, 0.755], ["O", 0.3348, 0.0555, 0.9087], ["Ga", 0.7914, 0.7099, 0.8801], ["Ga", 0.8015, 0.2972, 0.9402], ["O", 0.0047, 0.0021, 0.9626], ["Ga", 0.6757, 0.6812, 0.6728], ["O", 0.9536, 0.0483, 0.8036], ["Ga", 0.8065, 0.8647, 0.8136], ["O", 0.4916, 0.9901, 0.9642], ["O", 0.844, 0.0636, 0.7482], ["O", 0.6715, 0.7154, 0.745], ["O", 0.6136, 0.7943, 0.8005], ["O", 0.8102, 0.146, 0.6466], ["O", 0.6501, 0.5885, 0.8503], ["O", 0.5235, 0.4374, 0.7688], ["O", 0.4428, 0.8555, 0.9066], ["O", 0.6569, 0.5031, 0.6979], ["Ga", 0.102, 0.5311, 0.8199], ["O", 0.7997, 0.6975, 0.7998], ["Ga", 0.7869, 0.3848, 0.7836], ["Ga", 0.9591, 0.7028, 0.7785], ["Sc", 0.4696, 0.8108, 0.8258], ["O", 0.1062, 0.5426, 0.8605], ["O", 0.5051, 0.1679, 0.6944]]}, "definitions": "The barrier for holes is the channel's valence edge less the insulator's, and that for electrons is the insulator's conduction edge less the channel's. By our own rule, the glass's valence edge passes over one filled level for every 20 anions, which in oxides usually puts it 0.2 to 0.7 eV under the highest, and with nitrogen can put it further. Its conduction edge passes over up to as many empty levels that are spread over fewer than ten atoms.", "run_times": ["r²SCAN and HSE06 on the channel's crystal (8 atoms): 8 s on 16 vCPUs (Intel Xeon).", "melt, quench and vibrations of the glass with PET-MAD, 6 runs (125 atoms): 1,047 to 1,181 s each on 4 vCPUs (Intel Xeon).", "r²SCAN relaxation of the glass in the DFT code, 6 runs (125 atoms): 151 to 430 s each on 16 vCPUs (AMD EPYC, Intel Xeon).", "levels of the glass in the DFT code, once with HSE06 and twice with dielectric-dependent PBE0, 6 runs (125 atoms): 502 to 1,189 s each on 16 vCPUs (AMD EPYC, Intel Xeon).", "melt and quench of the insulator on the channel with PET-MAD, 10 runs (290 atoms): 743 to 1,878 s each on 16 vCPUs (AMD EPYC, Intel Xeon).", "r²SCAN relaxation of the stack in the DFT code, 10 runs (386 atoms): 214 to 629 s each on 16 vCPUs (AMD EPYC, Intel Xeon)."]}